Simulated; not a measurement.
{"formula": "Sc4Ni2ZnGa", "space_group": "R-3m", "property": "orbital make-up of the electronic states", "method": {"name": "r²SCAN, with Löwdin's projections of the states", "program": "our DFT code", "known_error": "In our tests on 61 crystals, our DFT code and VASP agreed within 0.05 eV on a centre and 1 point on a share nine times in ten, but another choice of orbitals often changes a share by 10 to 60% of itself, and typically moves a centre by 0.1 eV, or by 0.3 for an early metal's d and 0.7 for a metal's p."}, "notes": ["Our DFT code projects the states on free atoms' orbitals, made orthogonal by Löwdin's method, and our own script averages over energy, so counts and shares are approximate.", "A shell's centre is the mean energy of the middle 80% of its filled states, over all its element's atoms, and its marks are the means around their 10% and 90% points. Its count includes its share of the bonds, so a formally empty shell has one too.", "In our tests against measurement (in arXiv:1505.05245 and arXiv:2007.11150), r²SCAN put the d states of Zn and Cd 1.6 to 3.2 eV too high.", "Energies are from the Fermi level, and states are counted down to −12 eV, or −17 for Sc 3d, Zn 3d, Ga 4s and Ga 4p. A shell may have gaps between its marks, so its centre is a mean and needn't be a level. Weight in a distant band can pull a mark far out, and the centre too.", "Densities of states are of both spins, and are converged to about 5%, except beside narrow peaks and in dips. Those at the Fermi level are averaged over about 0.1 eV, so beside a steep edge they take in its tail.", "The rest of the states lies in shells that aren't named, such as most elements' outer s, or in no orbital, as between the atoms. Most metals' empty p shells aren't projected on, so their neighbours' counts and shares take in part of that weight.", "The d shell of Sc is wide enough to take in part of the neighbours' states, so its weight in the filled states and at the Fermi level can be too high."], "values": {"filled_shells": {"Sc 3d": {"electrons_per_atom": 2.0, "centre_eV": -1.93, "lower_mark_eV": -4.5, "upper_mark_eV": -0.3}, "Ni 3d": {"electrons_per_atom": 8.9, "centre_eV": -1.96, "lower_mark_eV": -2.5, "upper_mark_eV": -1.1}, "Zn 3d": {"electrons_per_atom": 9.9, "centre_eV": -7.46, "lower_mark_eV": -7.5, "upper_mark_eV": -7.4}, "Ga 4s": {"electrons_per_atom": 1.3, "centre_eV": -6.79, "lower_mark_eV": -7.9, "upper_mark_eV": -3.4}, "Ga 4p": {"electrons_per_atom": 2.9, "centre_eV": -2.4, "lower_mark_eV": -4.3, "upper_mark_eV": -0.6}}, "states_at_the_fermi_level_per_eV_per_atom": 0.63, "mean_states_per_eV_per_atom_in_ranges_from_the_fermi_level": {"−1.5 to 0 eV": 0.69, "−0.3 to 0 eV": 0.61, "0 to 0.3 eV": 0.64, "0 to 1.5 eV": 0.88}, "shares_at_the_fermi_level_percent": {"Sc 3d": 48, "Ni 3d": 22, "Ga 4p": 8, "Ga 4s": 1, "the rest": 21}, "states_at_the_fermi_level_per_eV_per_atom_of_its_element": {"Sc 3d": 0.61, "Ni 3d": 0.56, "Zn 3d": 0.01, "Ga 4s": 0.028, "Ga 4p": 0.39}}, "structure": {"cell": {"a": 4.588, "c": 22.493}, "sites": [["Sc", "6c", 0, 0, 0.1243], ["Sc", "6c", 0, 0, 0.3743], ["Ni", "6c", 0, 0, 0.2495], ["Zn", "3a", 0, 0, 0], ["Ga", "3b", 0, 0, 0.5]], "relaxed_in": "r²SCAN", "starting_structure": "a calculated one from the Alexandria database"}, "ground_state": {"method": "r²SCAN", "program": "our DFT code", "energy_above_hull_meV_per_atom": 44, "magnetic_order": "none"}, "notes_on_the_results": {"notes": ["Within 1.5 eV of the Fermi level the density of states, per eV and atom and averaged over about 0.1 eV, is highest (1.80) at +0.70 eV. It stays above half of that from +0.53 to +0.83 eV. Within 1.5 eV of the Fermi level it is lowest (0.16) at +1.00 eV."]}, "run_times": {"this_property": ["Our DFT code, r²SCAN single point with density of states (8 atoms, 9×9×9 k-mesh, 17×17×17 k-mesh for the density of states): 25 s on 16 vCPUs (AMD EPYC)."]}}